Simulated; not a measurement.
{"formula": "NbMn4Fe", "space_group": "F-43m", "property": "optical response and colour of a metal", "method": {"name": "r²SCAN", "program": "dft", "known_error": "In our tests on 21 metals, its reflectance near 633 nm missed the measured one by 4 percentage points in the median, but by 19 to 28 in copper, TiN and AuAl₂, and in an earlier test by 38 in VN."}, "notes": ["The spectrum is that of independent particles, without local fields or spin–orbit coupling. The free electrons' damping isn't calculated, but taken as 0.1 eV. The transitions between bands are smeared by 0.1 eV, and their lifetimes, which would smooth peaks and dips, are left out.", "A reflectance is a flat surface's at normal incidence, and the colour is that of its mirror reflection in daylight. They and ε are means over polarisations. The film is free-standing and has that mean ε, and the sunlight is AM1.5G. The sphere is far smaller than the wavelength, and a value for a range is a mean over photon energy.", "These are the figures of the magnetic order that is given, and can change much with that order. The plasma energy and colour can be far off if the moments are false. Its magnetic order, with its orbitals, has less symmetry than the structure, and so adds to any difference between polarisations. Domains, or warmth, would average that part out.", "The lowest plasmon is taken as the first energy at which ε₁ rises through zero with an ε₂ under 2, or under 5 if that zero is sharp. The strongest peak of energy loss can lie far higher. Over 8 eV ε₁ often grazes zero, so the plasmon can be many eV wide, and another zero could have counted. Its energy hasn't been tested against measurement.", "The remaining notes are on the crystal's structure and ground state.", "r²SCAN puts the magnetic metals Cr, Fe and Co too low in energy beside many of their compounds, so one that has been made can seem unstable, most of all where that element is among its competing phases.", "r²SCAN can give a metal moments that are too large, or that the real one lacks, and can choose the wrong order."], "caution": "The crystal's structure or ground state is in some doubt; see the notes after the results.", "values": {"unscreened_plasma_energy_of_free_electrons_eV": 2.34, "polarisation_of_plasmon_and_onset": "in the direction in which the crystal conducts best", "lowest_plasmon_eV": 10.49, "interband_onset_eV": null, "reflectance_percent": {"450 nm": 60, "550 nm": 62, "633 nm": 61, "650 nm": 62}, "permittivity_at_633_nm": {"ε1": 0.89, "ε2": 34}, "interband_ε2": {"0.5 eV": 87, "0.75 eV": 55, "1 eV": 53, "1.25 eV": 50, "1.5 eV": 42, "2 eV": 33, "3 eV": 21, "5 eV": 9.6}, "colour_CIELAB": {"L*": 83, "a*": -1, "b*": 2, "C*": 2}, "sunlight_absorbed_by_an_opaque_piece_percent": 37, "daylight_through_a_10_nm_film_percent": 13, "width_of_hyperbolic_range_eV": null, "absorption_of_a_small_sphere_in_water_um2_per_um3": {"400 to 700 nm": 9.8, "700 to 1350 nm": 3.1}, "mean_interband_ε2_from_800_to_2500_nm": 55}, "structure": {"cell": {"a": 6.827}, "sites": [["Nb", "4a", 0, 0, 0], ["Mn", "16e", 0.6233, 0.6233, 0.6233], ["Fe", "4c", 0.25, 0.25, 0.25]], "relaxed_in": "r²SCAN", "starting_structure": "a calculated one from the Alexandria database"}, "ground_state": {"method": "r²SCAN", "program": "dft", "energy_above_hull_meV_per_atom": 161, "magnetic_order": "antiferromagnetic"}, "notes_on_the_results": {"notes": ["The free electrons' plasma energy is 2.34 eV (2.6 along c, 2.2 nearly perpendicular to the bc plane and 2.2 nearly perpendicular to the ac plane). The plasmon is given for light polarised in the direction in which the crystal conducts best. That polarisation's ε₁ first rises through zero at 0.36 eV, but with an ε₂ of 62 that is too damped to count as a plasmon. The lowest zero that is sharp, or has little loss, is the plasmon at 10.49 eV.", "For light polarised in the direction in which the crystal conducts best, the ε₂ of the transitions between bands is already over 1 at 0.3 eV, the lowest energy that is looked at, so no onset is given. A clear window, in which it stays under 1 just above the plasmon, is looked for only where the plasmon lies under 5 eV.", "At 633 nm, by axis, ε is −1.3 + 38i along a, −1.3 + 38i along b and 5.3 + 27i along c. Depending on the polarisation, the reflectance runs from 56 to 64%, a contrast of 8 points.", "The absorption of a small sphere of it in water has no strong, clear peak between 0.5 and 5 eV, but rises to 52 μm² per μm³ by 5 eV. The sphere's plasmon needs ε₁ near −3.5 and a small ε₂.", "From 1.92 eV to 2.57 eV, ε₁ is negative for one polarisation and positive for another, and that is the widest of several such stretches. But to count as hyperbolic it has to be larger in size than ε₂ in both, and no such range is 0.05 eV wide. Within that stretch it comes nearest at 2.23 eV, where ε is −6.1 + 32i along a and 5.9 + 31i along c.", "The order of its spins splits polarisations that the structure makes alike, so its contrast between polarisations and any hyperbolic range may owe something to that order, and aren't given as values.", "The remaining notes are on the crystal's structure and ground state.", "In its magnetic order, a distortion strains the crystal by up to 0.6% and shifts atoms by up to 0.04 Å, which is averaged out in the structure that is given."]}, "run_times": {"this_property": ["r²SCAN single point with independent-particle optics (12 atoms, 500 k-points, 201 bands, k·p interpolation between the k-points, spin-polarised): 61 s on 16 vCPUs (AMD EPYC)."]}}